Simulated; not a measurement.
{"formula": "Ca2NiPt3Sb4", "space_group": "P-4m2", "property": "optical response and colour of a metal", "method": {"name": "r²SCAN", "program": "dft", "known_error": "In our tests on 21 metals, its reflectance near 633 nm missed the measured one by 4 percentage points in the median, but by 19 to 28 in copper, TiN and AuAl₂, and in an earlier test by 38 in VN."}, "notes": ["The spectrum is that of independent particles, without local fields or spin–orbit coupling. The free electrons' damping isn't calculated, but taken as 0.1 eV. The transitions between bands are smeared by 0.1 eV, and their lifetimes, which would smooth peaks and dips, are left out.", "A reflectance is a flat surface's at normal incidence, and the colour is that of its mirror reflection in daylight. They and ε are means over polarisations. The film is free-standing and has that mean ε, and the sunlight is AM1.5G. The sphere is far smaller than the wavelength, and a value for a range is a mean over photon energy. The dip is the lowest clear local minimum from 390 to 750 nm, and its place is only rough.", "The lowest plasmon is taken as the first energy at which ε₁ rises through zero with an ε₂ under 2, or under 5 if that zero is sharp. The strongest peak of energy loss can lie far higher. Over 8 eV ε₁ often grazes zero, so the plasmon can be many eV wide, and another zero could have counted. Its energy hasn't been tested against measurement."], "structure": {"cell": {"a": 4.53, "c": 10.77}, "sites": [["Ca", "2g", 0, 0.5, 0.2299], ["Ni", "1a", 0, 0, 0], ["Pt", "1b", 0.5, 0.5, 0], ["Pt", "2g", 0, 0.5, 0.6342], ["Sb", "1c", 0.5, 0.5, 0.5], ["Sb", "1d", 0, 0, 0.5], ["Sb", "2g", 0, 0.5, 0.8754]], "relaxed_in": "r²SCAN", "starting_structure": "a calculated one from the Alexandria database"}, "values": {"unscreened_plasma_energy_of_free_electrons_eV": 4.06, "least_unscreened_plasma_energy_over_polarisations_eV": 3.53, "polarisation_of_plasmon_and_onset": "across c", "lowest_plasmon_eV": 14.57, "interband_onset_eV": null, "reflectance_percent": {"450 nm": 40, "550 nm": 42, "633 nm": 50, "650 nm": 52}, "permittivity_at_633_nm": {"ε1": -3.2, "ε2": 10}, "dip_in_reflectance": {"wavelength_nm": 510, "reflectance_percent": 37}, "interband_ε2": {"0.5 eV": 77, "0.75 eV": 35, "1 eV": 26, "1.25 eV": 25, "1.5 eV": 14, "2 eV": 9.6, "3 eV": 9.2, "5 eV": 8.0}, "plasmonic_quality_−ε1/ε2_at_633_nm": 0.31, "colour_CIELAB": {"L*": 71, "a*": 7, "b*": 3, "C*": 8}, "sunlight_absorbed_by_an_opaque_piece_percent": 43, "daylight_through_a_10_nm_film_percent": 43, "width_of_hyperbolic_range_eV": 0.0, "absorption_of_a_small_sphere_in_water_um2_per_um3": {"400 to 700 nm": 23, "700 to 1350 nm": 7.3}, "mean_interband_ε2_from_800_to_2500_nm": 31}, "ground_state": {"method": "r²SCAN", "program": "dft", "energy_above_hull_meV_per_atom": 112, "magnetic_order": "none"}, "notes_on_the_results": {"notes": ["The free electrons' plasma energy is 4.06 eV (4.3 across c and 3.5 along c). The plasmon is given for light polarised across c, where the crystal conducts best. That polarisation's ε₁ first rises through zero at 2.30 eV, but with an ε₂ of 9.3 that is too damped to count as a plasmon. The lowest zero that is sharp, or has little loss, is the plasmon at 14.57 eV.", "For light polarised across c, the ε₂ of the transitions between bands is already over 1 at 0.3 eV, the lowest energy that is looked at, so no onset is given. A clear window, in which it stays under 1 just above the plasmon, is looked for only where the plasmon lies under 5 eV.", "The absorption of a small sphere of it in water has no strong, clear peak between 0.5 and 5 eV, but rises to 53 μm² per μm³ by 5 eV. The sphere's plasmon needs ε₁ near −3.5 and a small ε₂.", "From 6.69 eV to 7.25 eV, ε₁ is negative for one polarisation and positive for another, and that is the widest of several such stretches. But to count as hyperbolic it has to be larger in size than ε₂ in both, and no such range is 0.05 eV wide. Within that stretch it comes nearest at 7.04 eV, where ε is −1.6 + 6.2i across c and 0.98 + 6.0i along c."]}, "run_times": {"this_property": ["r²SCAN single point with independent-particle optics (10 atoms, 256 k-points, 128-point k-mesh for the optics, 171 bands, k·p interpolation between the k-points): 3.4 min on 4 vCPUs (Intel Xeon)."]}}